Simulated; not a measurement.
{"formula": "ZrS2", "space_group": "R-3m", "property": "relaxed structure and formation energy", "method": {"name": "r²SCAN+rVV10", "program": "dft", "known_error": "On layered crystals in our tests, it missed measured formation enthalpies by 0.08 eV per atom and volumes by 1.9% on average. Its competing phases and elements may have used one too. Put on one zero, their energies agreed within 0.13 meV per atom in nine of ten, but about one magnetic run in fifty ended in another state."}, "notes": ["A learned potential took the relaxation's first steps, and DFT finished it. No distortion of lower symmetry was looked for, except any that an order of spins or orbitals brings, so the crystal may be unstable against one.", "The hull is built from a list of measured and predicted phases of these elements, in the same method. Most of those were relaxed by a learned potential and then loosely by DFT, which in a few left the potential's cell as it was.", "In our tests the cohesive energies of 22 transition metals missed by 0.4 eV per atom on average, and a compound carries its elements' errors in proportion.", "A label such as S1 counts that element's sites, in the structure's order.", "The formation energy is relative to ω-Zr (lower in r²SCAN+rVV10 than its usual form) and orthorhombic S₈.", "The gap in r²SCAN+rVV10 is typically 20 to 30% too narrow, by our tests."], "values": {"formation_energy_eV_per_atom": -1.792, "energy_above_hull_meV_per_atom": 0, "cohesive_energy_eV_per_atom": 5.84, "band_gap_eV": 1.13, "gap_is_direct": false, "least_direct_gap_eV": 1.84, "density_g_per_cm3": 3.72, "volume_Å3_per_atom": 23.12, "magnetic_order": "none", "dimensions_of_bonding": 2, "is_polar": false, "nearest_neighbours_Å": {"Zr–S": 2.57}, "neighbours": {"Zr": "6 S at 2.57 Å [ZrS₆ octahedron]", "S1": "3 Zr at 2.57 Å", "S2": "3 Zr at 2.57 Å"}, "shortest_distances_of_other_pairs_Å": {"Zr–Zr": 3.68}, "lowest_mixture_of_other_formulas": [{"formula": "Zr13S24", "space_group": "P-1", "share_of_atoms": 0.822, "formation_energy_eV_per_atom": -1.806, "structure_is_by_analogy": true}, {"formula": "ZrS3", "space_group": "P2_1/m", "share_of_atoms": 0.178, "formation_energy_eV_per_atom": -1.439, "structure_is_from": "the Materials Project"}], "energy_above_that_mixture_meV_per_atom": -51}, "measured": ["Measured on ZrS2 (phase not stated): band gap 1.7 eV (bulk).", "Measured on ZrS2 (P-3m1): cohesive energy 5.98 eV per atom (heats of formation).", "Measured on ZrS2 (hexagonal, P-3m1): density 3.82 g/cm³ (298 K).", "Measured on ZrS2 (hexagonal, P-3m1): density 3.87 g/cm³.", "Measured on ZrS2 (hexagonal, P-3m1): density 3.82 g/cm³ (theoretical density).", "Measured on ZrS2 (P-3m1): formation enthalpy -1.956 eV/atom (298 K).", "Measured on ZrS2 (P-3m1): formation enthalpy -135.3 kcal/mol, or -1.956 eV/atom (298 K).", "Measured on ZrS2 (hexagonal, P-3m1): formation enthalpy -577.4 kJ/mol, or -1.995 eV/atom (298 K)."], "structure": {"cell": {"a": 3.676, "c": 35.553}, "sites": [["Zr", "6c", 0, 0, 0.0824], ["S", "6c", 0, 0, 0.2104], ["S", "6c", 0, 0, 0.3752]], "relaxed_in": "r²SCAN+rVV10", "before_relaxation": {"source": "a calculated one from the Alexandria database", "space_group": "R-3m", "cell": {"a": 3.69, "c": 39.939}, "sites": [["Zr", "6c", 0, 0, 0.0824], ["S", "6c", 0, 0, 0.2144], ["S", "6c", 0, 0, 0.3792]]}}, "notes_on_the_results": {"notes": ["Through its 6 S, Zr shares edges with 6 Zr.", "The strongest bonds, judged by their lengths, form layers, and the shortest contact between those is S–S at 3.66 Å.", "Another structure of this formula, in space group P-3m1, lies 4 meV per atom below the crystal, which counts as a tie, and has nearly the same volume.", "No moments survive from a start with parallel spins.", "The band gap is indirect, from a point near k = (0.06, 0.06, 0) to the zone-boundary point k = (0.5, 0, 0.5). The least direct gap lies at Γ. Here k is in the reciprocal axes of the conventional cell."]}, "run_times": {"relaxation_and_ground_state": ["The learned potential PET-MAD, first guess at the structure, which DFT may not use (6 atoms): 11 s on 4 vCPUs (Intel Xeon).", "r²SCAN+rVV10 single point (6 atoms, 100 k-points, spin-polarised): 6 s on 4 vCPUs (AMD EPYC).", "r²SCAN+rVV10 relaxation (6 atoms, 100 k-points, 8 steps): 10 s on 4 vCPUs (AMD EPYC).", "r²SCAN+rVV10 relaxation (6 atoms, 338 k-points, 2 steps): 5 s on 16 vCPUs (AMD EPYC).", "r²SCAN+rVV10 single point with band energies, 3 runs (6 atoms, 100 k-points): from 5 s (bands at 8 k-points) to 8 s (bands at 61 k-points) on 4 vCPUs (AMD EPYC), summing to 19 s.", "Together these used 4.4 vCPU-minutes."]}}